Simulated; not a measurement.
{"formula": "TiMnPtAl", "space_group": "F-43m", "property": "phonon spectrum", "method": {"name": "harmonic phonons by finite displacements in r²SCAN", "program": "The DFT code for the forces and phonopy 4.13 for the interpolation, with our own scripts for the force constants and sums", "known_error": "In our tests of r²SCAN on insulators without moments, the highest optical frequency at Γ, without any longitudinal shift, was typically 1.3% from the measured one (91 crystals) and the entropy at 298 K 1.2% (62), with nine in ten within about 6 and 4%, but one soft polar mode was 30% too low."}, "notes": ["The force constants are from frozen waves at 8 distinct wavevectors, on a superlattice that is at least 17 Å across.", "The LO–TO splitting is from Born charges and ε∞ found by perturbation theory with r²SCAN.", "The optical frequencies at Γ are without the shift of the longitudinal modes.", "The sums over the modes are given whether or not the crystal survives to each temperature, and leave out anharmonicity and thermal expansion.", "An instability between the calculated wavevectors could be missed, as could a weak one to a uniform strain.", "The Debye temperature is that of a Debye spectrum with the same mean frequency, and can lie far from the usual one, which rests on the sound waves.", "The dispersion's lines are in the reciprocal axes of the conventional cell, and run from Γ up to the wave that doubles the primitive cell. A point with * is interpolated, which is least sure for the lowest branches, and can make a real mode imaginary. At ζ = 0 the longitudinal modes have their shift for that direction.", "The values leave out spin–orbit coupling.", "The remaining notes are on the crystal's structure and ground state.", "In an intermetallic compound, boride, carbide or silicide of a transition metal, the gap in r²SCAN can be too wide as well as too narrow."], "structure": {"cell": {"a": 6.014}, "sites": [["Ti", "4a", 0, 0, 0], ["Mn", "4c", 0.25, 0.25, 0.25], ["Pt", "4d", 0.75, 0.75, 0.75], ["Al", "4b", 0.5, 0.5, 0.5]], "relaxed_in": "r²SCAN", "starting_structure": "a calculated one from the Open Quantum Materials Database"}, "values": {"has_imaginary_modes": false, "highest_frequency_cm-1": 411, "optical_frequencies_at_gamma_cm-1": [224, 224, 224, 270, 270, 270, 327, 327, 327], "highest_longitudinal_frequency_at_gamma_cm-1": 360, "frequencies_at_zone_boundary_cm-1": {"L": [111, 111, 142, 209, 209, 263, 269, 269, 301, 322, 322, 340], "X": [121, 121, 144, 215, 215, 238, 249, 249, 259, 335, 335, 411]}, "dispersion_cm-1": {"(ζ, 0, 0)": {"ζ = 0": [0, 0, 0, 224, 224, 226, 270, 270, 306, 327, 327, 360], "ζ = 1/4*": [48, 48, 78, 220, 220, 228, 266, 266, 300, 327, 327, 368], "ζ = 1/2": [90, 90, 128, 212, 212, 237, 262, 262, 279, 331, 331, 389], "ζ = 3/4*": [114, 114, 144, 210, 210, 248, 255, 256, 256, 334, 334, 405], "ζ = 1": [121, 121, 144, 215, 215, 238, 249, 249, 259, 335, 335, 411]}, "(ζ, ζ, 0)": {"ζ = 0": [0, 0, 0, 224, 224, 226, 270, 270, 306, 327, 327, 360], "ζ = 1/4*": [62, 68, 105, 216, 223, 226, 264, 271, 304, 325, 328, 359], "ζ = 1/2": [102, 113, 138, 208, 219, 241, 262, 268, 296, 323, 339, 354], "ζ = 3/4*": [119, 130, 136, 215, 224, 233, 251, 256, 278, 331, 340, 384], "ζ = 1": [121, 121, 144, 215, 215, 238, 249, 249, 259, 335, 335, 411]}, "(ζ, ζ, ζ)": {"ζ = 0": [0, 0, 0, 224, 224, 226, 270, 270, 306, 327, 327, 360], "ζ = 1/8*": [41, 41, 71, 223, 223, 224, 269, 269, 307, 326, 326, 358], "ζ = 1/4": [76, 76, 120, 219, 219, 228, 268, 268, 309, 325, 325, 350], "ζ = 3/8*": [101, 101, 139, 212, 212, 248, 268, 268, 308, 323, 323, 341], "ζ = 1/2": [111, 111, 142, 209, 209, 263, 269, 269, 301, 322, 322, 340]}}, "density_of_states": {"bin_width_cm-1": 25, "percent_of_modes": [0, 0, 1, 3, 12, 9, 0, 0, 17, 9, 18, 6, 4, 14, 5, 2, 0]}, "mean_frequency_cm-1": 238, "mean_frequency_by_element_cm-1": {"Ti": 270, "Mn": 236, "Pt": 134, "Al": 313}, "debye_temperature_of_the_mean_frequency_K": 457, "widest_gap_cm-1": 64, "branch_groups": [{"branches": 3, "range_cm-1": [0, 144], "kinetic_energy_percent": {"Pt": 89}}, {"branches": 6, "range_cm-1": [208, 310], "kinetic_energy_percent": {"Mn": 45, "Ti": 38, "Al": 12}}, {"branches": 3, "range_cm-1": [322, 411], "kinetic_energy_percent": {"Al": 73, "Ti": 18}}], "zero_point_energy_meV_per_atom": 44.3, "vibrational_free_energy_meV_per_atom": {"50 K": 44, "100 K": 42, "200 K": 31, "298 K": 9, "600 K": -97, "1000 K": -296}, "vibrational_entropy_J_per_K_mol_atoms": {"50 K": 1.3, "100 K": 5.9, "200 K": 16.6, "298 K": 24.9, "600 K": 41.3, "1000 K": 53.8}, "isochoric_heat_capacity_J_per_K_mol_atoms": {"50 K": 3.3, "100 K": 10.9, "200 K": 19.4, "298 K": 22.1, "600 K": 24.2, "1000 K": 24.7}, "isochoric_specific_heat_at_298_K_J_per_g_K": 0.273, "mean_on_site_force_constant_N_per_m": {"Ti": 215, "Mn": 186, "Pt": 234, "Al": 161}, "rms_displacement_along_one_axis_at_298_K_Å": {"Ti": 0.057, "Mn": 0.057, "Pt": 0.054, "Al": 0.065}, "rms_displacement_along_one_axis_at_0_K_Å": {"Ti": 0.038, "Mn": 0.037, "Pt": 0.027, "Al": 0.046}}, "ground_state": {"method": "r²SCAN", "program": "dft", "energy_above_hull_meV_per_atom": 44, "magnetic_order": "none"}, "notes_on_the_results": {"notes": ["The zone's boundary is listed only where a wave doubles the cell. The softest mode there has 89% of its kinetic energy on Pt, and moves the atoms mostly across the wavevector. Pt moves furthest."]}, "run_times": {"this_property": ["r²SCAN single point, 5 runs (4 atoms, 1,024 k-points): 7 to 26 s each on 4 vCPUs (AMD EPYC), summing to 1.8 min.", "r²SCAN single point, 27 runs: from 14 s (8 atoms, 512 k-points) to 36 s (16 atoms, 256 k-points) on 16 vCPUs (AMD EPYC), summing to 12 min.", "r²SCAN DFPT permittivity and Born charges with their ground state (4 atoms, 9×9×9 k-mesh, further k-points of its own for the field's response): 17 s on 4 vCPUs (AMD EPYC).", "phonopy, phonon spectrum and thermal properties from given force constants (4 atoms): 2 s on 4 vCPUs (AMD EPYC).", "phonopy, phonon density of states from given force constants (4 atoms): 2 s on 4 vCPUs (AMD EPYC).", "phonopy, phonon dispersion from given force constants (4 atoms): 2 s on 4 vCPUs (AMD EPYC).", "Together these used 3.4 vCPU-hours."]}}